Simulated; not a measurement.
{"formula": "SrGa2", "space_group": "P6/mmm", "property": "electric field gradients and quadrupole couplings", "method": {"name": "r²SCAN", "program": "dft", "known_error": "In our tests on 74 crystals, 83 quadrupole couplings of various elements lay typically 10% from the measured ones, and within 25% four times in five, though small ones can be far off."}, "notes": ["The gradients are for atoms at rest. Vzz is the tensor's principal value of largest size. A coupling is the size of eQVzz/h, for the isotope's tabulated quadrupole moment Q (Stone, IAEA, INDC(NDS)-0833, 2021)."], "caution": "Some of these results are doubtful; see the notes after them.", "structure": {"cell": {"a": 4.313, "c": 4.78}, "sites": [["Sr", "1a", 0, 0, 0], ["Ga", "2d", "1/3", "2/3", 0.5]], "relaxed_in": "r²SCAN", "starting_structure": "a calculated one from the Materials Project"}, "values": {"sites": {"Sr": {"Vzz_1e21_V_per_m2": -0.75, "asymmetry": 0.0, "isotope": "87Sr", "quadrupole_coupling_size_MHz": 5.55, "highest_NQR_line_MHz": 0.925}, "Ga": {"Vzz_1e21_V_per_m2": 3.88, "asymmetry": 0.0, "Vzz_axis": "along c", "isotope": "69Ga", "quadrupole_coupling_size_MHz": 16.0, "highest_NQR_line_MHz": 8.02}}}, "ground_state": {"method": "r²SCAN", "program": "dft", "energy_above_hull_meV_per_atom": 0, "magnetic_order": "none"}, "notes_on_the_results": {"notes": ["By Löwdin's projections, Ga's p orbital along the axis of Vzz holds 0.81 electrons, and the two across it 0.75 each on average. These counts move charge from anions to cations, so they compare only between sites with like neighbours, and to about 0.03 electron. So small an imbalance says little about the gradient.", "At Sr, a coarser mesh of k-points may change the gradient by up to a quarter, or by 0.04 × 10²¹ V/m² where it is small.", "The remaining notes are on the crystal's structure and ground state.", "Learned potentials relaxed some other structures of this formula and put them higher, and DFT didn't calculate them, so one may still be lower."]}, "run_times": {"this_property": ["r²SCAN single point with electric field gradients (3 atoms, 16,224 k-points): 13 s on 16 vCPUs (AMD EPYC).", "r²SCAN single point with electric field gradients (3 atoms, 6,137 k-points): 11 s on 4 vCPUs (AMD EPYC).", "r²SCAN single point (3 atoms, 3,584 k-points): 17 s on 4 vCPUs (Intel Xeon).", "Together these used 5.3 vCPU-minutes."]}}